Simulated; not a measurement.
{"formula": "MnAgAu4Al2", "space_group": "R-3m", "property": "Mössbauer parameters", "of": {"nucleus": "197Au"}, "method": {"name": "r²SCAN", "program": "dft", "known_error": "Those of linear gold(I) were 11 to 38% too small, and those of square-planar gold(III) up to 1.9 mm/s off, most of all where the measured one is near zero. These runs use the DFT code's usual PAW data, as the ground state did."}, "notes": ["The hyperfine field rests on the calculated magnetic order, leaves out its orbital and dipolar parts, which can be as large, and isn't given as a value. It has hardly been tested at this nucleus, and may be several times off.", "Spin–orbit coupling is left out, which can move the gradients at and beside Au. In our tests it moved some heavy elements' by next to nothing, and Bi's in Bi₂Se₃ by over half.", "The gradients are those of the magnetic state, whose order, uneven filling of the orbitals or slight distortion can give a site a gradient or an asymmetry that the structure's symmetry forbids.", "The line was fitted to shifts from −1.47 to +2.45 mm/s, so one outside that range may be further off.", "The remaining notes are on the crystal's structure and ground state.", "r²SCAN can give a metal moments that are too large, or that the real one lacks, and can choose the wrong order."], "structure": {"cell": {"a": 4.524, "c": 22.236}, "sites": [["Mn", "3a", 0, 0, 0], ["Ag", "3b", 0, 0, 0.5], ["Au", "6c", 0, 0, 0.1203], ["Au", "6c", 0, 0, 0.3701], ["Al", "6c", 0, 0, 0.2483]], "relaxed_in": "r²SCAN", "starting_structure": "a calculated one from the Alexandria database"}, "values": {"sites": {"Au1": {"isomer_shift_mm_per_s": null, "quadrupole_splitting_mm_per_s": -0.13, "Vzz_1e21_V_per_m2": -1.23, "asymmetry": 0, "Vzz_axis": "along c (along its bonds to Al and Mn)", "contact_hyperfine_field_T": null}, "Au2": {"isomer_shift_mm_per_s": null, "quadrupole_splitting_mm_per_s": 0.26, "Vzz_1e21_V_per_m2": 2.46, "asymmetry": 0, "Vzz_axis": "along c (along its bonds to Ag and Al)", "contact_hyperfine_field_T": null}}}, "ground_state": {"method": "r²SCAN", "program": "dft", "energy_above_hull_meV_per_atom": 38, "magnetic_order": "antiferromagnetic"}, "notes_on_the_results": {"notes": ["The parameters are for atoms at rest. Velocities are for the γ ray of 77.3 keV. The splitting has the sign of eQVzz, for the ground level's tabulated quadrupole moment Q of +547 mb (Stone, IAEA, INDC(NDS)-0833, 2021). A site's number counts its element's sites in the structure's order.", "At Au1 the isomer shift comes out as +2.65 mm/s.", "At Au1 the calculation gives a contact hyperfine field of size 69.0 T.", "At Au2 the isomer shift comes out as +2.60 mm/s.", "At Au2 the calculation gives a contact hyperfine field of size 111.2 T.", "By Löwdin's projections in the DFT code, Au1's d orbitals hold 9.67 electrons, and dxy + dx²−y² − (dxz + dyz)/2 − dz² is 0.00, with z along the axis of Vzz; Au2's d orbitals hold 9.67 electrons, and dxy + dx²−y² − (dxz + dyz)/2 − dz² is 0.00, with z along the axis of Vzz. These counts move charge from anions to cations, so they compare only between sites with like neighbours, and to about 0.03 electron. A positive imbalance makes Vzz more positive, but uneven p orbitals, which aren't counted, often outweigh it.", "The isomer shift is against a source in Pt, from the density at the nucleus by a straight line that is fitted to the measured shifts of 12 sites. It misses those by nearly a fifth of their range, so the shift isn't given as a value."]}, "run_times": {"this_property": ["r²SCAN single point with electric field gradients (16 atoms, 784 k-points, spin-polarised): 91 s on 16 vCPUs (Intel Xeon).", "r²SCAN single point with electric field gradients on a coarser k-mesh as a check (16 atoms, 432 k-points, spin-polarised): 67 s on 16 vCPUs (Intel Xeon).", "r²SCAN single point (16 atoms, 432 k-points, spin-polarised): 61 s on 16 vCPUs (AMD EPYC).", "Together these used 58 vCPU-minutes."]}}